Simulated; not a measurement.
{"formula": "TbCoSi2", "space_group": "Cmcm", "property": "electric field gradients and quadrupole couplings", "method": {"name": "r²SCAN", "program": "our DFT code", "known_error": "In our tests on 74 crystals, 83 quadrupole couplings of various elements lay typically 10% from the measured ones, and within 25% four times in five, though small ones can be far off."}, "notes": ["The gradients are for atoms at rest. Vzz is the tensor's principal value of largest size. A coupling is the size of eQVzz/h, for the isotope's tabulated quadrupole moment Q (Stone, IAEA, INDC(NDS)-0833, 2021). A site's number counts its element's sites in the structure's order.", "In our tests on five metals of lanthanides with 4f in the core, each relaxed in both codes, our DFT code's and VASP's gradients at atoms other than the lanthanide and Pt differed by up to a quarter, and small ones and their asymmetries by more.", "Any hyperfine field from the 4f moments of Tb is left out.", "The remaining notes are on the crystal's structure and ground state.", "Tb is calculated as trivalent, with its 4f electrons held in the core, so their moment and levels are left out. Its PAW file is pslibrary's, regenerated with an added f projector that was set by agreement with VASP."], "caution": "Some of these results are doubtful; see the notes after them.", "values": {"sites": {"Tb": {"Vzz_1e21_V_per_m2": null}, "Co": {"Vzz_1e21_V_per_m2": -0.62, "asymmetry": 0.15, "Vzz_axis": "along c", "isotope": "59Co", "quadrupole_coupling_size_MHz": 6.27, "highest_NQR_line_MHz": 1.34}, "Si1": {"Vzz_1e21_V_per_m2": 2.53, "asymmetry": 0.77}, "Si2": {"Vzz_1e21_V_per_m2": -2.22, "asymmetry": 0.41}}}, "structure": {"cell": {"a": 4.027, "b": 16.182, "c": 3.963}, "sites": [["Tb", "4c", 0, 0.1086, 0.25], ["Co", "4c", 0, 0.3204, 0.25], ["Si", "4c", 0, 0.4568, 0.25], ["Si", "4c", 0, 0.7501, 0.25]], "relaxed_in": "r²SCAN", "starting_structure": "a measured one from the Crystallography Open Database"}, "ground_state": {"method": "r²SCAN", "program": "our DFT code", "energy_above_hull_meV_per_atom": 0, "magnetic_order_without_4f_moments": "none"}, "notes_on_the_results": {"notes": ["In 10²¹ V/m², Vzz comes out as +7.16 (asymmetry 0.23) at Tb. That isn't given as a value, since the 4f electrons are frozen as a round shell, which leaves out their own gradient.", "At Co, a coarser mesh of k-points changes the gradient by 5%.", "By Löwdin's projections, Co's d orbitals hold 8.08 electrons, and dxy + dx²−y² − (dxz + dyz)/2 − dz² is −0.02, with z along the axis of Vzz. These counts move charge from anions to cations, so they compare only between sites with like neighbours, and to about 0.03 electron. A positive imbalance makes Vzz more positive, but uneven p orbitals, which aren't counted, often outweigh it.", "At Si1 and Si2, a coarser mesh of k-points may change the gradient by up to a quarter, or by 0.04 × 10²¹ V/m² where it is small."]}, "run_times": {"this_property": ["Our DFT code, r²SCAN single point with electric field gradients, 2 runs (8 atoms): 11 s (1,440 k-points) and 24 s (3,072 k-points) on 16 vCPUs (AMD EPYC).", "Our DFT code, r²SCAN single point (8 atoms, 672 k-points): 25 s on 4 vCPUs (AMD EPYC).", "Together these used 11 vCPU-minutes."]}}